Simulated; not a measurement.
{"film": "amorphous In–Ga–Zn oxide (In:Ga:Zn = 1:3:6)", "defect": "one added H", "method": "Plane-wave PAW DFT in VASP 6.6.1, with the potentials In_d, Ga_d_GW, Zn, O and H, at 450 eV, in a periodic amorphous cell of about 72 metal atoms, made self-consistent at the one k-point (¼, ¼, ¼). Each run begins with a rough one in PBEsol, which in a charged cell gives a BRMIX warning, as it starts from neutral atoms. Every run is a single point at a structure that r²SCAN relaxed in our DFT code, in a cell that a learned potential had quenched. A defect's structure is a minimum from a search about one site. It needn't be the lowest there, nor its charge the stable one. The cell has one defect for about 100 O, and a uniform background cancels any charge. Its O are matched to the perfect film's by the least movement, which also names any vacant site, and a distance from the defect is from the nearest of that site and its H. r²SCAN and LAK are meta-GGAs, and HSE06 is a screened hybrid. A quadrupole coupling, as NMR sees it, is C_Q = eQV_zz/h, where V_zz is the largest principal value in size of the electric field gradient at the nucleus, with the atoms at rest and no spin. η is that tensor's asymmetry, from 0 to 1, and near 1 the sign of C_Q means little. Q is 2.85783 for ²H, −25.58 for ¹⁷O, 772 for ¹¹⁵In, 107 for ⁷¹Ga and 122 for ⁶⁷Zn, in mb (Pyykkö, Mol. Phys. 116, 1328, 2018), the last good to 8%. The cores are frozen, so their polarisation is left out. The atoms described are any H, any hydroxyl's O, the nearest metal to any H on metal and, where electrons are trapped, the nearby metal or pair of metals whose spheres gain most s electrons in r²SCAN. Beside an H, those must also match the metals that hold the electrons in our DFT code. If that leaves no O or no metal, the most changed one is added, which is that within 4 Å whose 1s level the defect moves most, up or down. In, Ga and Zn count as bonded to O within 2.65, 2.35 and 2.5 Å, and to H within 2.45, 2.2 and 2.25, and H to O within 1.3.", "film's_making": "The film is modelled by 8 cubic, periodic and stoichiometric cells of 154 atoms, with no surface and no hydrogen of their own. A learned potential cooled each from a melt, at 10 K/ps from 1,900 to 700 K, at no pressure. r²SCAN relaxed the cells to zero pressure, though a cube keeps a shear stress of about 1 GPa, and aged them: it put a vacancy (neutral, and +2) or a proton at each O, or a hydride beside each metal atom, relaxed, undid that and relaxed again, and kept any form that was over 0.04 eV lower with no O–O or metal–metal bond. A wider search can still find lower ones. A sputtered or ALD film isn't made so, and its structure may differ.", "known_errors": "Against PySCF's r²SCAN with all electrons in 11 small molecules, the gradients at In, Ga and Zn were on average 10 to 12% too small with the usual potentials, and 2 to 4% with semicore ones, which free the next s and p shells. With either they were about 4% too small at O, and 3% too large at H. In four cells of amorphous InGaZnO₄, semicore potentials raised In's by 10%, Ga's by 9% and Zn's by 4%. No value here is corrected for that. In five defects' cells with the usual potentials, a cutoff of 600 eV or four k-points moved an element's in r²SCAN by under 1% on average. No larger cell was tried, and no second code has repeated a film.", "lab_check": "Against seven measured couplings of Zn, Ga and O in crystalline oxides and hydroxides, r²SCAN's median miss was 20%, which misses our bar of 15%, LAK's 20% and HSE06's 18%. r²SCAN's were 20 to 26% too small at three Ga, 43% at the one Zn, and up to 17% too large at three O. With semicore potentials, which we tried afterwards, its median miss was 18%. We found none at In or H, or in a film.", "series": "Quadrupole couplings: added H atoms in amorphous In–Ga–Zn oxide (In:Ga:Zn = 1:3:6)", "cell": {"name": "cell 2, site 127", "atoms_with_no_defect": "In7 Ga21 Zn42 O84", "side_Å": 12.38, "film's_density_g/cm³": 5.44}, "charge": "−1", "hydrogen_is": "H on metal", "atoms_within_4_Å_of_the_defect_or_described_below,_by_their_numbers_in_this_cell,_xyz_in_Å": "H 154: 0.00 0.00 0.00; Zn 50: -0.51 -1.55 -0.13; Zn 43: -0.68 0.80 1.32; Ga 21: 0.20 1.86 -1.40; O 85: -0.54 2.36 0.17; O 96: 1.18 -2.00 -0.99; O 74: -0.80 0.71 -2.49; O 134: 0.41 0.05 2.74; Zn 54: 1.78 -0.59 -2.19; O 153: -2.38 -1.52 -0.73; O 86: 2.02 1.37 -1.72; Zn 58: -2.44 0.10 -1.76; O 127: -2.55 0.26 1.76; O 138: -0.44 -2.74 1.43; Zn 39: 1.16 -1.88 2.58; O 78: -3.27 1.64 -0.85; Zn 42: 3.33 0.58 1.85; Zn 32: -3.62 -1.18 0.71; Ga 10: 2.10 -3.27 -0.13", "about_this_form": ["This form came from a search for H on metal, which usually isn't the lowest at this charge: in r²SCAN a hydroxyl beside a metal–metal bond is often lower."], "nuclei": [{"nucleus": "²H of atom 154", "is": "an H on metal", "neighbours_(and_how_many_O_each_metal_has)": "Zn at 1.64 Å (3 O), Zn at 1.69 Å (3 O); nearest O at 2.43 and 2.52 Å", "C_Q_MHz": {"r²SCAN": 0.052, "LAK": 0.053, "HSE06": 0.053}, "η": {"r²SCAN": 0.86, "LAK": 0.87, "HSE06": 0.88}}, {"nucleus": "¹⁷O of atom 86", "is": "the most changed O within 4 Å", "neighbours_(and_how_many_O_each_metal_has)": "Ga at 1.92 Å (4 O), Zn at 2.02 Å (4 O), Zn at 2.02 Å (4 O), Zn at 2.11 Å (4 O)", "from_the_defect_Å": 2.99, "in_the_perfect_film": "Ga at 1.91 Å (4 O), Zn at 1.98 Å (4 O), Zn at 2.06 Å (4 O), Zn at 2.07 Å (5 O)", "moved_from_there_Å": 0.09, "in_the_perfect_film_in_r²SCAN": {"C_Q_MHz": -2.61, "η": 0.86}, "C_Q_MHz": {"r²SCAN": 3.06, "LAK": 2.84, "HSE06": 3.2}, "η": {"r²SCAN": 0.84, "LAK": 0.86, "HSE06": 0.84}}, {"nucleus": "⁶⁷Zn of atom 50", "is": "the nearest metal to an H on metal", "neighbours": "O at 1.95, 1.96 and 1.97 Å; H at 1.64 Å; nearest metal Zn at 2.77 Å", "from_the_defect_Å": 1.64, "in_the_perfect_film": "O at 1.91, 1.94, 2.03 and 2.15 Å; nearest metal Zn at 2.91 Å", "moved_from_there_Å": 0.18, "in_the_perfect_film_in_r²SCAN": {"C_Q_MHz": 48.5, "η": 0.48}, "C_Q_MHz": {"r²SCAN": 19.1, "LAK": 19.3, "HSE06": 19.3}, "η": {"r²SCAN": 0.37, "LAK": 0.35, "HSE06": 0.37}}], "other_atoms_within_4_Å": {"columns": "the atom (and its neighbours), its distance from the defect in Å, C_Q in MHz in the perfect film in r²SCAN, the same here in r²SCAN, LAK and HSE06, and η here in r²SCAN", "rows": ["Zn 43 (3 O and 1 H, was 4 O) 1.69 18.4 18.7 18.8 -18.8 0.96", "Ga 21 (4 O) 2.34 18.0 -19.3 -19.4 -20.1 0.35", "O 85 (InGaZn) 2.43 5.30 5.50 5.09 5.72 0.25", "O 96 (GaZn2) 2.52 4.11 5.06 4.62 5.24 0.86", "O 74 (GaZn3, was GaZn4) 2.71 2.68 -3.40 -3.24 -3.54 0.35", "O 134 (GaZn2) 2.77 5.47 4.83 4.56 4.97 0.48", "Zn 54 (4 O, was 5 O) 2.88 -11.3 13.3 13.5 13.5 0.78", "O 153 (Zn4) 2.92 1.87 -1.35 -1.34 -1.36 0.75", "Zn 58 (4 O) 3.01 19.3 19.4 19.7 19.8 0.64", "O 127 (GaZn3) 3.11 2.06 1.36 1.29 1.45 0.64", "O 138 (Zn4) 3.12 2.60 2.34 2.23 2.46 0.43", "Zn 39 (5 O) 3.40 3.7 8.1 8.3 8.1 0.54", "O 78 (GaZn3) 3.75 3.79 3.52 3.32 3.58 0.35", "Zn 42 (4 O) 3.85 34.6 31.6 32.4 32.3 0.79", "Zn 32 (4 O) 3.87 20.4 19.1 19.5 19.5 0.16", "Ga 10 (4 O) 3.89 -21.7 -22.1 -22.1 -23.2 0.92"]}, "run_times": ["r²SCAN ground state, with core levels and field gradients, in VASP, 2 runs (154 to 155 atoms): 357 to 420 s each on 16 vCPUs (AMD EPYC, Intel Xeon).", "LAK ground state, with core levels and field gradients, in VASP (155 atoms): 593 s on 16 vCPUs (AMD EPYC).", "HSE06 ground state, with core levels and field gradients, in VASP (155 atoms): 2,087 s on 16 vCPUs (AMD EPYC)."]}